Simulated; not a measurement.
{"formula": "Pt2CuZn6", "space_group": "C2/m", "property": "optical response and colour of a metal", "method": {"name": "r²SCAN", "program": "dft", "known_error": "In our tests on 21 metals, its reflectance near 633 nm missed the measured one by 4 percentage points in the median, but by 19 to 28 in copper, TiN and AuAl₂, and in an earlier test by 38 in VN."}, "notes": ["The spectrum is that of independent particles, without local fields or spin–orbit coupling. The free electrons' damping isn't calculated, but taken as 0.1 eV. The transitions between bands are smeared by 0.1 eV, and their lifetimes, which would smooth peaks and dips, are left out.", "A reflectance is a flat surface's at normal incidence, and the colour is that of its mirror reflection in daylight. They and ε are means over polarisations. The film is free-standing and has that mean ε, and the sunlight is AM1.5G. The sphere is far smaller than the wavelength, and a value for a range is a mean over photon energy.", "The lowest plasmon is taken as the first energy at which ε₁ rises through zero with an ε₂ under 2, or under 5 if that zero is sharp. The strongest peak of energy loss can lie far higher. Over 8 eV ε₁ often grazes zero, so the plasmon can be many eV wide, and another zero could have counted. Its energy hasn't been tested against measurement."], "values": {"unscreened_plasma_energy_of_free_electrons_eV": 6.48, "least_unscreened_plasma_energy_over_polarisations_eV": 5.98, "polarisation_of_plasmon_and_onset": "in the direction in which the crystal conducts best", "lowest_plasmon_eV": 14.92, "interband_onset_eV": null, "reflectance_percent": {"450 nm": 57, "550 nm": 63, "633 nm": 66, "650 nm": 67}, "permittivity_at_633_nm": {"ε1": -11, "ε2": 18}, "interband_ε2": {"0.5 eV": 63, "0.75 eV": 51, "1 eV": 38, "1.25 eV": 29, "1.5 eV": 23, "2 eV": 17, "3 eV": 11, "5 eV": 7.6}, "plasmonic_quality_−ε1/ε2_at_633_nm": 0.59, "colour_CIELAB": {"L*": 83, "a*": 1, "b*": 5, "C*": 5}, "sunlight_absorbed_by_an_opaque_piece_percent": 30, "daylight_through_a_10_nm_film_percent": 25, "width_of_hyperbolic_range_eV": 0.0, "absorption_of_a_small_sphere_in_water_um2_per_um3": {"400 to 700 nm": 18, "700 to 1350 nm": 3.8}, "mean_interband_ε2_from_800_to_2500_nm": 39}, "structure": {"cell": {"a": 8.587, "b": 3.764, "c": 8.073, "beta": 108.84}, "sites": [["Pt", "4i", 0.3309, 0, 0.7757], ["Cu", "2a", 0, 0, 0], ["Zn", "4i", -0.0004, 0, 0.6738], ["Zn", "4i", 0.3338, 0, 0.4417], ["Zn", "4i", 0.335, 0, 0.1062]], "relaxed_in": "r²SCAN", "starting_structure": "a calculated one from the Alexandria database"}, "ground_state": {"method": "r²SCAN", "program": "dft", "energy_above_hull_meV_per_atom": 27, "magnetic_order": "none"}, "notes_on_the_results": {"notes": ["The free electrons' plasma energy is 6.48 eV (7.1 at 32° from a, 6.3 at 51° from c and 6.0 along b). The plasmon is given for light polarised in the direction in which the crystal conducts best. With the transitions between bands, the lowest plasmon lies at 14.92 eV, where that polarisation's ε₁ rises through zero and ε₂, with the free electrons' part, is 1.3.", "For light polarised in the direction in which the crystal conducts best, the ε₂ of the transitions between bands is already over 1 at 0.3 eV, the lowest energy that is looked at, so no onset is given. A clear window, in which it stays under 1 just above the plasmon, is looked for only where the plasmon lies under 5 eV.", "At 633 nm, by axis, ε is −16 + 16i at 33° from c, −9.5 + 18i along b and −6.5 + 20i at 51° from a. Depending on the polarisation, the reflectance runs from 61 to 73%, a contrast of 11 points by the unrounded values.", "The absorption of a small sphere of it in water has no strong, clear peak between 0.5 and 5 eV, but rises to 68 μm² per μm³ by 5 eV. The sphere's plasmon needs ε₁ near −3.5 and a small ε₂."]}, "run_times": {"this_property": ["r²SCAN single point with independent-particle optics (9 atoms, 540 k-points, 114 bands, k·p interpolation between the k-points): 3.0 min on 4 vCPUs (AMD EPYC)."]}}